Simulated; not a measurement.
{"formula": "Cu2CdSnSe2S2", "space_group": "C2", "property": "point defect", "of": {"defect": "F on Se's site"}, "method": {"name": "HSE06 supercell at one k-point, with the atoms held where r²SCAN left them after a search in PBEsol, and corrected for its size", "program": "VASP 6.6.1, with our DFT code for the band gap and the permittivities, and pydefect 0.10.1 for the correction"}, "notes": ["VASP then ran HSE06 on three of the defect's structures and on the perfect cell, with the atoms held. Those are the states that were stable in r²SCAN or might become so, and the hybrid hasn't tested any other charge. The valence-band top is the perfect cell's highest level, moved by r²SCAN's step from its k-point to the true top, and the gap of 0.9 eV is HSE06's by our DFT code. These values leave out spin–orbit coupling, which hardly changes the ground state's gap.", "A shallow level's depth isn't the hybrid's own, since the model takes its mass and permittivity from the study in r²SCAN.", "The remaining notes are on the crystal's structure and ground state.", "r²SCAN puts Cu's and Ag's filled d levels too high, so such a compound's gap is typically 0.6 to 1.1 eV too narrow, and can close."], "caution": "Some of these results are doubtful; see the notes after them.", "values": {"host_band_gap_eV": 0.86, "stable_charges": [1, 0], "transition_levels": [{"charges": "+1/0", "above_valence_band_eV": 0.86, "below_conduction_band_eV": 0.0, "kind": "shallow donor"}]}, "structure": {"cell": {"a": 12.514, "b": 5.706, "c": 5.722, "beta": 116.73}, "sites": [["Cu", "4c", 0.2497, 0, 0.7203], ["Cd", "2a", 0, 0.992, 0], ["Sn", "2b", 0, 0.5105, 0.5], ["Se", "4c", 0.143, 0.2598, 0.8858], ["S", "4c", 0.1374, 0.7453, 0.3945]], "relaxed_in": "r²SCAN", "starting_structure": "a calculated one from the Open Quantum Materials Database"}, "ground_state": {"method": "r²SCAN", "program": "our DFT code", "energy_above_hull_meV_per_atom": 16, "magnetic_order": "none"}, "notes_on_the_results": {"notes": ["Charges from +1 to −1 were calculated, in a supercell of 48 atoms whose images lie 10.6 Å apart. There, at one mean-value k-point, away from Γ, VASP relaxed eleven defect structures with PBEsol, and then, with r²SCAN, the best at each charge that the defect held. A relaxation stops, often at its first step in the second functional, once it is predicted to gain under 4 meV more in the first or 8 meV in the second, and that gain is counted. One that runs out of steps may have up to 50 meV left. The size correction (after Kumagai and Oba) uses a static permittivity of 12.2 to 12.8 by axis, from our DFT code's perturbation theory with r²SCAN. That functional gives this crystal a direct gap of only 0.12 eV, so the permittivity is a rough one, from a coarse k-mesh that avoids the points of high symmetry.", "As the Fermi level rises through the gap, the defect's charge goes from +1 to 0. (+1/0) is shallow: no deeper state of its electron was found, and a hydrogen-like model with a calculated band mass of 0.091 free-electron masses binds it by under 0.01 eV. No negative state was found to be stable in the gap (though the crossing (+1/−1) lies only 0.06 eV inside the conduction band).", "Counting from the valence-band top, the study from r²SCAN's energies, in the same gap, has (+1/−1) at 0.81 eV.", "At a charge of +1, it has 1 Sn at 2.03 Å and 1 Cd at 2.40 Å, where Se had 2 Cu at 2.45 Å, 1 Sn at 2.56 Å and 1 Cd at 2.65 Å (of which 2 Cu are now 3.52 to 3.59 Å away), and lies 0.9 Å off the site.", "With so narrow a gap in r²SCAN the bands are far from parabolic, so the band mass is rough, and so is a shallow level's depth. Only the nearest neighbours are listed, so longer bonds may be left out."], "on_the_method": {"known_error": "Twenty donors' levels were 0.13 eV from measured ones on average, but the eight deeper than 0.1 eV were 0.3 off and the worst 1.2."}}, "run_times": {"this_property": ["Our DFT code, r²SCAN single point (8 atoms, 48 k-points): 10 s on 4 vCPUs (AMD EPYC).", "Our DFT code, HSE06 single point with band energies, 2 runs (8 atoms, 75 k-points): 2.0 min (bands at 1 k-point) and 2.0 min (bands at 5 k-points) on 16 vCPUs (AMD EPYC).", "Our DFT code, HSE06 single point (8 atoms, 75 k-points): 82 s on 16 vCPUs (AMD EPYC).", "Our DFT code, r²SCAN single point with band energies (8 atoms, 5×5×5 k-mesh, bands at 4 k-points): 16 s on 4 vCPUs (AMD EPYC).", "Our DFT code, r²SCAN DFPT permittivity and Born charges with their ground state (8 atoms, 48 k-points): 2.9 min on 16 vCPUs (AMD EPYC).", "Our DFT code, r²SCAN DFPT Γ-point phonons with their ground state (8 atoms, 48 k-points): 16 min on 16 vCPUs (AMD EPYC).", "pydefect, finite-size charge corrections, 17 runs: 2 s each on 4 vCPUs (AMD EPYC), summing to 34 s.", "Its runs, timed or not, include those on the perfect crystal, and the semilocal search for the defect's structures."]}}